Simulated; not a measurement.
{"formula": "Cs3TiCl6", "space_group": "C2/c", "property": "a calculation that gave no result", "of": {"calculation": "a slab", "settings": {"faces": 3, "most_electrons": 3000, "hybrid_electrons": 1650, "states": true, "thickness": 12, "hybrid": true}, "face": "(1 1 0)", "cut": "1 of 2"}, "method": {"name": "a slab, for the crystal as relaxed in r²SCAN+U+rVV10 (U = 1.4 eV on Ti)", "program": "dft"}, "notes": ["The remaining notes are on the crystal's structure and ground state.", "In our tests on five chlorides and bromides, the gap in r²SCAN with a U was up to 1.5 eV too narrow.", "r²SCAN+U+rVV10 can choose the wrong magnetic order, or give one to a crystal that really has none.", "A U can give moments to a compound with one d electron that really has none, as it does the metal SrVO₃, and VO₂, whose ions really pair."], "caution": "Some of these results are doubtful; see the notes after them.", "structure": {"cell": {"a": 26.255, "b": 7.906, "c": 12.581, "beta": 100.24}, "sites": [["Cs", "8f", 0.0519, 0.2544, 0.931], ["Cs", "8f", 0.1531, 0.3158, 0.6452], ["Cs", "8f", 0.162, 0.19, 0.298], ["Ti", "4c", 0.25, 0.25, 0], ["Ti", "4e", 0, 0.2212, 0.25], ["Cl", "8f", 0.053, 0.4458, 0.1868], ["Cl", "8f", 0.053, 0.0052, 0.6865], ["Cl", "8f", 0.0548, 0.2239, 0.4247], ["Cl", "8f", 0.1772, 0.4347, 0.9225], ["Cl", "8f", 0.185, 0.0502, 0.0358], ["Cl", "8f", 0.2497, 0.1188, 0.8226]], "relaxed_in": "r²SCAN+U+rVV10 (U = 1.4 eV on Ti)", "starting_structure": "a calculated one from the Materials Cloud three-dimensional crystals database, as copied in the data set Massive Atomic Diversity"}, "ground_state": {"method": "r²SCAN+U+rVV10", "program": "dft", "energy_above_hull_meV_per_atom": 0, "magnetic_order": "ferromagnetic", "kind_of_order_is_decided_in_this_method": false}, "notes_on_the_results": {"notes": ["Those differ slightly, which adds to the error of any difference between the runs, and can by itself fail a check.", "The slab of (1 1 0) gave no values. A run needed more time or memory than it was given.", "The remaining notes are on the crystal's structure and ground state.", "The magnetic order is undecided, since the lowest states are too close to rank with confidence. The spins lie 7.2 Å or more apart and hardly couple, so they would be paramagnetic at all but the lowest temperatures."]}, "run_times": {"this_calculation": ["The learned potential PET-OMat, first guess at the structure, which DFT may not use (40 atoms): 9 s on 4 vCPUs (Intel Xeon).", "The learned potential PET-OMat, screening and relaxations of candidate slabs, 4 runs: from 95 s (at most 96 atoms, 1 face) to 6.6 min (at most 96 atoms, 13 faces) on 16 vCPUs, summing to 14 min.", "r²SCAN+U+rVV10 relaxation in a fixed cell, 2 runs (4 k-points, spin-polarised, cell with vacuum): 5.3 min (120 atoms, 5 steps) and 8.6 min (80 atoms, 9 steps) on 32 vCPUs.", "r²SCAN+U+rVV10 relaxation in a fixed cell, 6 runs (spin-polarised): from 78 s (40 atoms, 12 k-points, 5 steps) to 14 min (40 atoms, 6 k-points, cell with vacuum, 7 steps) on 16 vCPUs, summing to 32 min.", "r²SCAN+U+rVV10 single point, 12 runs (spin-polarised): from 24 s (40 atoms, 16 k-points) to 6.5 min (80 atoms, 6 k-points, cell with vacuum) on 16 vCPUs, summing to 21 min.", "r²SCAN+U+rVV10 single point with band energies, 3 runs (spin-polarised): from 17 s (40 atoms, 6 k-points, bands at 1 k-point) to 13 min (120 atoms, 4 k-points, bands at 14 k-points, cell with vacuum) on 16 vCPUs, summing to 26 min.", "HSE06 single point with band energies (40 atoms, 6 k-points, bands at 1 k-point, spin-polarised): 75 s on 32 vCPUs (AMD EPYC).", "HSE06 single point, with its SCF unconverged, 2 runs (80 atoms, 1 k-point, spin-polarised, cell with vacuum): 3.7 to 5.4 h each on 16 vCPUs (AMD EPYC).", "r²SCAN+U+rVV10 single point, with its SCF unconverged, 4 runs (spin-polarised, cell with vacuum): from 23 min (80 atoms, 6 k-points) to 58 min (120 atoms, 4 k-points) on 32 vCPUs, summing to 3.0 h.", "r²SCAN+U+rVV10 single point, unfinished (80 atoms, 6 k-points, spin-polarised, cell with vacuum): 5.0 h on 32 vCPUs (AMD EPYC).", "HSE06 single point, unfinished (40 atoms, 6 k-points, spin-polarised, cell with vacuum): 20 h on 16 vCPUs (AMD EPYC).", "r²SCAN+U+rVV10 single point, out of memory, 3 runs (120 atoms, spin-polarised, cell with vacuum): from 12 s (4 k-points) to 59 s (20 k-points) on 32 vCPUs, summing to 90 s.", "r²SCAN+U+rVV10 single point (120 atoms, 4 k-points, spin-polarised, cell with vacuum): 97 min on 32 vCPUs (Intel Xeon).", "Together these used 809 vCPU-hours."]}}